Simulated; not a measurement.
{"formula": "RbCu2SnF8", "space_group": "P-1", "property": "magnetic ground state among collinear orders", "method": {"name": "r²SCAN", "program": "dft", "known_error": "On oxides and halides that come out as metals without a U in our tests, it told rightly whether a magnet has a net moment or is an antiferromagnet in 25 of 44, and gave moments to 32 of 38 that have no magnetic order. Its competing phases and elements may have used any of our builds. Put on one zero, their energies agreed within 0.13 meV per atom in nine of ten, but about one magnetic run in fifty ended in another state."}, "notes": ["The moments are spins alone, and a site's is that within a sphere whose radius is about 0.4 of its atom's shortest bond.", "A label such as F4 counts that element's sites, in the structure's order.", "The values with spin–orbit coupling rest on a further run, with no atom moved and the spins started along c. All the others leave it out.", "Without a U, r²SCAN can turn an insulating oxide or halide with moments into a metal.", "r²SCAN can give a metal moments that are too large, or that the real one lacks, and can choose the wrong order."], "caution": "Some of these results are doubtful; see the notes after them.", "values": {"magnetic_order": "ferromagnetic", "kind_of_order_is_decided_in_this_method": false, "net_moment_μB_per_formula_unit": 1.0, "magnetisation_T": 0.062, "site_moments_μB": {"Cu": 0.42, "F4": 0.06}, "spin_polarisation_at_fermi_level_percent": -100, "whole_band_gap_of_the_insulating_spin_eV": 2.23, "with_spin_orbit": {"sizes_of_spin_moments_μB": {"Cu": 0.42}, "net_spin_moment_μB_per_formula_unit": 0.99}, "without_it_on_the_same_k_points": {"sizes_of_spin_moments_μB": {"Cu": 0.42}, "net_spin_moment_μB_per_formula_unit": 1.0}, "list_of_orders": [{"order": "parallel spins", "energy_meV_per_magnetic_atom": 0}, {"order": "spins opposed in none of the Cu–Cu pairs at 3.10 Å, none at 4.80 Å, none at 4.97 Å and all at 5.33 Å", "energy_meV_per_magnetic_atom": 0.5}, {"order": "spins opposed in none of the Cu–Cu pairs at 3.10 Å, all at 4.80 Å, all at 4.97 Å and none at 5.33 Å", "energy_meV_per_magnetic_atom": 0.6}, {"order": "spins opposed in none of the Cu–Cu pairs at 3.10 Å, all at 4.80 Å, all at 4.97 Å and all at 5.33 Å", "energy_meV_per_magnetic_atom": 0.6}, {"order": "spins opposed in all of the Cu–Cu pairs at 3.10 Å, none at 4.80 Å, none at 4.97 Å and none at 5.33 Å", "energy_meV_per_magnetic_atom": 32}]}, "structure": {"cell": {"a": 4.974, "b": 5.328, "c": 7.756, "alpha": 72.83, "beta": 75.24, "gamma": 76.78}, "sites": [["Rb", "1a", 0, 0, 0], ["Cu", "2i", 0.4324, 0.4734, 0.2108], ["Sn", "1b", 0, 0, 0.5], ["F", "2i", 0.1565, 0.7491, 0.7084], ["F", "2i", 0.2466, 0.7932, 0.3263], ["F", "2i", 0.2841, 0.2339, 0.4488], ["F", "2i", 0.4238, 0.2861, 0.021]], "relaxed_in": "r²SCAN", "starting_structure": "a calculated one from the Alexandria database"}, "ground_state": {"method": "r²SCAN", "program": "dft", "energy_above_hull_meV_per_atom": 93}, "notes_on_the_results": {"notes": ["By their coarse meshes of k-points, the list's energies can be several meV off.", "The polarisation is averaged over about 0.1 eV, and is negative since it favours the minority spin.", "The magnetic order is undecided, since the lowest states are too close to rank with confidence. One of them has opposed spins and no net moment, and the values are for another.", "This is the lowest state found from 18 collinear starts. The list's distances and energies, per Cu, are from rougher runs with fewer k-points, on the structure relaxed from parallel spins. With the full k-points, and relaxed only where that promised a gain, the best other state lies 0.5 meV per Cu higher. The list leaves out further states, from +1.7 up.", "The ground state's Fermi level lies about 0.2 eV above a gap of about 1.0 eV, with 1 electron between them for every 12 atoms, and about 0.2 eV below a gap of about 0.7 eV, with 1 hole between them for every 12 atoms. It is a half-metal, with its gap in the majority spin."]}}